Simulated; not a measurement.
{"formula": "CsNF6", "space_group": "R-3m", "property": "Bader charges", "method": {"name": "r²SCAN, with Bader's analysis of the density", "program": "our DFT code", "known_error": "In our tests on over 100 crystals, our DFT code's and VASP's mean charges of an element differed by 0.01 e in the median, and by about 0.3 e at most, in perchlorates, where our DFT code's match a calculation with all the electrons."}, "notes": ["A Bader charge is not an oxidation state: in a salt it's usually smaller, and in an alloy it also counts how the atoms share the space.", "Our own script averages the atoms' charges, and gives any maximum of the density on a bond between two like atoms of a non-metal or metalloid to those atoms.", "The remaining notes are on the crystal's structure and ground state.", "The gap of a halide in r²SCAN is typically 25 to 35% too narrow, by our tests."], "structure": {"cell": {"a": 5.691, "c": 13.694}, "sites": [["Cs", "3a", 0, 0, 0], ["N", "3b", 0, 0, 0.5], ["F", "18h", 0.1297, 0.8703, 0.4342]], "relaxed_in": "r²SCAN", "starting_structure": "a calculated one, made by putting other elements into a structure from the Materials Project or the Crystallography Open Database and relaxing it with the learned potential PET-OMat"}, "values": {"mean_charges_e": {"Cs": 0.96, "N": 1.1, "F": -0.34}, "mean_basin_volumes_Å3": {"Cs": 35.6, "N": 3.7, "F": 14.2}}, "ground_state": {"method": "r²SCAN", "program": "our DFT code", "energy_above_hull_meV_per_atom": 235, "magnetic_order": "none"}, "notes_on_the_results": {"notes": ["The basins leave out 3% of the cell, where the density is under 0.001 electrons per bohr³."]}, "run_times": {"this_property": ["Our DFT code, r²SCAN single point with Bader charges (8 atoms, 7×7×7 k-mesh): 14 s on 4 vCPUs (Intel Xeon)."]}}